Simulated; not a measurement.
{"formula": "Ba2Pt6InSi", "space_group": "C2/m", "property": "optical response and colour of a metal", "method": {"name": "r²SCAN", "program": "dft", "known_error": "In our tests on 21 metals, its reflectance near 633 nm missed the measured one by 4 percentage points in the median, but by 19 to 28 in copper, TiN and AuAl₂, and in an earlier test by 38 in VN."}, "notes": ["The spectrum is that of independent particles, without local fields or spin–orbit coupling. The free electrons' damping isn't calculated, but taken as 0.1 eV. The transitions between bands are smeared by 0.1 eV, and their lifetimes, which would smooth peaks and dips, are left out.", "A reflectance is a flat surface's at normal incidence, and the colour is that of its mirror reflection in daylight. They and ε are means over polarisations. The film is free-standing and has that mean ε, and the sunlight is AM1.5G. The sphere is far smaller than the wavelength, and a value for a range is a mean over photon energy.", "The lowest plasmon is taken as the first energy at which ε₁ rises through zero with an ε₂ under 2, or under 5 if that zero is sharp. The strongest peak of energy loss can lie far higher. Over 8 eV ε₁ often grazes zero, so the plasmon can be many eV wide, and another zero could have counted. Its energy hasn't been tested against measurement."], "structure": {"cell": {"a": 12.157, "b": 5.667, "c": 8.36, "beta": 128.54}, "sites": [["Ba", "4i", 0.2564, 0, 0.8127], ["Pt", "4i", 0.2532, 0, 0.3792], ["Pt", "8j", 0.0326, 0.2448, 0.3049], ["In", "2a", 0, 0, 0], ["Si", "2d", 0, 0.5, 0.5]], "relaxed_in": "r²SCAN", "starting_structure": "a calculated one from the Alexandria database"}, "values": {"unscreened_plasma_energy_of_free_electrons_eV": 3.01, "least_unscreened_plasma_energy_over_polarisations_eV": 2.32, "polarisation_of_plasmon_and_onset": "in the direction in which the crystal conducts best", "lowest_plasmon_eV": 11.39, "interband_onset_eV": null, "reflectance_percent": {"450 nm": 52, "550 nm": 52, "633 nm": 51, "650 nm": 51}, "permittivity_at_633_nm": {"ε1": 4.6, "ε2": 20}, "interband_ε2": {"0.5 eV": 45, "0.75 eV": 31, "1 eV": 22, "1.25 eV": 21, "1.5 eV": 18, "2 eV": 20, "3 eV": 13, "5 eV": 4.8}, "colour_CIELAB": {"L*": 77, "a*": 0, "b*": -1, "C*": 1}, "sunlight_absorbed_by_an_opaque_piece_percent": 47, "daylight_through_a_10_nm_film_percent": 23, "width_of_hyperbolic_range_eV": 0.0, "absorption_of_a_small_sphere_in_water_um2_per_um3": {"400 to 700 nm": 15, "700 to 1350 nm": 5.9}, "mean_interband_ε2_from_800_to_2500_nm": 26}, "ground_state": {"method": "r²SCAN", "program": "dft", "energy_above_hull_meV_per_atom": 61, "magnetic_order": "none"}, "notes_on_the_results": {"notes": ["The free electrons' plasma energy is 3.01 eV (3.5 along b, 3.1 at 9° from a and 2.3 nearly perpendicular to the ab plane). The plasmon is given for light polarised in the direction in which the crystal conducts best. That polarisation's ε₁ first rises through zero at 1.19 eV, but with an ε₂ of 22 that is too damped to count as a plasmon. The lowest zero that is sharp, or has little loss, is the plasmon at 11.39 eV.", "For light polarised in the direction in which the crystal conducts best, the ε₂ of the transitions between bands is already over 1 at 0.3 eV, the lowest energy that is looked at, so no onset is given. A clear window, in which it stays under 1 just above the plasmon, is looked for only where the plasmon lies under 5 eV.", "At 633 nm, depending on the polarisation, the reflectance runs from 49 to 53%, a contrast of 4 points.", "The absorption of a small sphere of it in water has no strong, clear peak between 0.5 and 5 eV, but rises to 77 μm² per μm³ by 5 eV. The sphere's plasmon needs ε₁ near −3.5 and a small ε₂.", "From 4.82 eV to 5.75 eV, ε₁ is negative for one polarisation and positive for another, and that is the widest of several such stretches. But to count as hyperbolic it has to be larger in size than ε₂ in both, and no such range is 0.05 eV wide. Within that stretch it comes nearest at 5.12 eV, where ε is −0.59 + 4.9i at 8° from c and 0.50 + 4.5i nearly perpendicular to the bc plane."]}, "run_times": {"this_property": ["r²SCAN single point with independent-particle optics (10 atoms, 288 k-points, 144-point k-mesh for the optics, 178 bands, k·p interpolation between the k-points): 61 s on 16 vCPUs (AMD EPYC)."]}}